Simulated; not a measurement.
{"formula": "Y2FeIrO7", "space_group": "Imma", "property": "Mössbauer parameters", "of": {"nucleus": "193Ir"}, "method": {"name": "r²SCAN", "program": "dft", "known_error": "These runs use the DFT code's usual PAW data, as the ground state did."}, "notes": ["The hyperfine field rests on the calculated magnetic order, leaves out its orbital and dipolar parts, which can be as large, and isn't given as a value. It has hardly been tested at this nucleus, and may be several times off.", "Spin–orbit coupling is left out, which can move the gradients at and beside Ir. In our tests it moved some heavy elements' by next to nothing, and Bi's in Bi₂Se₃ by over half.", "The gradients are those of the magnetic state, whose order, uneven filling of the orbitals or slight distortion can give a site a gradient or an asymmetry that the structure's symmetry forbids.", "The gradient at Ir depends on how its open d shell is filled, which spin–orbit coupling, left out here, can change. In our tests on four salts of Fe with nearly degenerate d orbitals, the splittings were mostly 1.6 to 3 times too large.", "The remaining notes are on the crystal's structure and ground state.", "The magnetic orders were compared without spin–orbit coupling, which is strong on Ir, and can change which is lowest.", "r²SCAN+U can choose the wrong magnetic order, or give one to a crystal that really has none."], "caution": "The crystal's structure or ground state is in some doubt; see the notes after the results.", "structure": {"cell": {"a": 7.151, "b": 7.187, "c": 10.158}, "sites": [["Y", "4a", 0, 0, 0], ["Y", "4c", 0.25, 0.25, 0.25], ["Fe", "4d", 0.25, 0.25, 0.75], ["Ir", "4b", 0, 0, 0.5], ["O", "4e", 0, 0.25, 0.126], ["O", "4e", 0, 0.25, 0.4158], ["O", "4e", 0, 0.25, 0.8377], ["O", "16j", 0.2041, 0.0351, 0.625]], "relaxed_in": "r²SCAN+U (U = 2.5 eV on Fe)", "starting_structure": "a guess, made by putting other elements into another crystal's structure, and relaxing or resizing it with learned potentials"}, "values": {"sites": {"Ir": {"isomer_shift_mm_per_s": -0.12, "quadrupole_splitting_mm_per_s": 2.5, "Vzz_1e21_V_per_m2": 15.2, "asymmetry": 0.64, "Vzz_axis": "along a", "contact_hyperfine_field_T": null}}}, "ground_state": {"method": "r²SCAN+U", "program": "dft", "energy_above_hull_meV_per_atom": 0, "magnetic_order": "ferrimagnetic", "kind_of_order_is_decided_in_this_method": false}, "notes_on_the_results": {"notes": ["The parameters are for atoms at rest. Velocities are for the γ ray of 73 keV. They are calculated without the U, on the structure and in the magnetic order that r²SCAN+U gave. The splitting has the sign of eQVzz, for the ground level's tabulated quadrupole moment Q of +751 mb (Stone, IAEA, INDC(NDS)-0833, 2021).", "At Ir the calculation gives a contact hyperfine field of +62.9 T, counted as positive along the crystal's net spin moment.", "By Löwdin's projections in the DFT code, Ir's d orbitals hold 6.78 electrons, and dxy + dx²−y² − (dxz + dyz)/2 − dz² is +0.41, with z along the axis of Vzz. These counts move charge from anions to cations, so they compare only between sites with like neighbours, and to about 0.03 electron. A positive imbalance makes Vzz more positive, but uneven p orbitals, which aren't counted, often outweigh it.", "The isomer shift is against Ir metal, from the density at the nucleus by a straight line that is fitted to the measured shifts of 7 sites. So few sites make the known error itself unsure, and five of them are complex ions, which we calculated in salts of our own choice.", "The remaining notes are on the crystal's structure and ground state.", "The magnetic order is undecided, since the lowest states are too close to rank with confidence.", "The electrons with a U may settle in several states, and this is the lowest that a search found in this cell.", "The crystal comes out as a metal with its U, which suits insulators: a U favours moments, and an order of charges or orbitals that would open a gap can be missed.", "Spin–orbit coupling takes the ground state's density of states at the Fermi level from 0.09 to 0.26 per eV per atom."]}, "run_times": {"this_property": ["r²SCAN single point with electric field gradients (22 atoms, 9×9×9 k-mesh, spin-polarised): 1.8 min on 16 vCPUs (Intel Xeon).", "r²SCAN single point with electric field gradients on a coarser k-mesh as a check (22 atoms, 7×7×7 k-mesh, spin-polarised): 3.6 min on 4 vCPUs (Intel Xeon).", "r²SCAN single point (22 atoms, 48 k-points, spin-polarised): 56 s on 4 vCPUs (AMD EPYC).", "r²SCAN single point, 2 runs (22 atoms, 7×7×7 k-mesh, spin-polarised): 63 to 66 s each on 16 vCPUs (AMD EPYC).", "Together these used 82 vCPU-minutes."]}}